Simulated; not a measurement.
{"formula": "La5Cu2Ga5", "space_group": "C2/m", "property": "Bader charges", "method": {"name": "r²SCAN, with Bader's analysis of the density", "program": "our DFT code", "known_error": "In our tests on over 100 crystals, our DFT code's and VASP's mean charges of an element differed by 0.01 e in the median, and by about 0.3 e at most, in perchlorates, where our DFT code's match a calculation with all the electrons."}, "notes": ["Sites are numbered by element in the order of the structure's list, and are given only where an element's atoms differ by 0.05 e or more.", "A Bader charge is not an oxidation state: in a salt it's usually smaller, and in an alloy it also counts how the atoms share the space.", "Our own script averages the atoms' charges, and gives any maximum of the density on a bond between two like atoms of a non-metal or metalloid to those atoms.", "Electrons between the atoms, as in an electride, count as an atom's unless the density has a maximum there."], "structure": {"cell": {"a": 15.671, "b": 4.269, "c": 11.403, "beta": 127.96}, "sites": [["La", "2a", 0, 0, 0], ["La", "4i", 0.2942, 0, 0.4017], ["La", "4i", 0.3741, 0, 0.1909], ["Cu", "4i", 0.4012, 0, 0.7463], ["Ga", "2c", 0, 0, 0.5], ["Ga", "4i", 0.0671, 0, 0.3396], ["Ga", "4i", 0.3092, 0, 0.8687]], "relaxed_in": "r²SCAN", "starting_structure": "a calculated one from the Alexandria database"}, "values": {"mean_charges_e": {"La": 1.3, "Cu": -0.7, "Ga": -1.02}, "charges_of_unlike_sites_e": {"La1": 1.42, "La2": 1.26, "La3": 1.27, "Ga1": -0.9, "Ga2": -0.85, "Ga3": -1.24}, "mean_basin_volumes_Å3": {"La": 24.9, "Cu": 19.3, "Ga": 27.5}}, "ground_state": {"method": "r²SCAN", "program": "our DFT code", "energy_above_hull_meV_per_atom": 78, "magnetic_order": "none"}, "run_times": {"this_property": ["Our DFT code, r²SCAN single point with Bader charges (12 atoms, 300 k-points): 16 s on 16 vCPUs (AMD EPYC)."]}}